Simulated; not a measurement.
{"step": "CHNH* → CNH* + H*", "face": "CoSi₂(111)", "about": "Part of a network of reactions for the thermal atomic layer deposition of CoSi2 on itself. The slab was cut from the crystal at rev-vdW-DF2's lattice (a = 5.349 Å), and is 10.7 Å thick, with its lowest 50% of atoms held and Si outermost. In rev-vdW-DF2 it had the lowest surface energy of 18 endings of 9 low-index faces that aren't polar, each in its smallest cell, at chemical potentials midway between those of the film's equilibria with its two neighbouring solids. In rev-vdW-DF2's tests of this slab with Cl, CO and an adatom, a finer k-mesh than the energies' moved an energy of adsorption by up to 0.02 eV (1.6%), a wider cell (where the site was the same) by 0.01 eV (1.2%), and more held layers by 0.09 eV (7.5%), where the percentages are of those energies' mean size.", "method": "Plane-wave PAW DFT in our DFT code. rev-vdW-DF2 made the structures and vibrations, from starts that learned potentials proposed, and r²SCAN+rVV10, optB88-vdW and RPBE are single points on those structures. optB88-vdW is close kin to rev-vdW-DF2, so their agreement shows little, and RPBE has no dispersion, so it binds large fragments too weakly. A star marks what is adsorbed. Each fragment is alone in its cell on a clean face, where a film that grows is crowded and rough. Energies are electronic, with no zero-point energy unless they say so. The slab is Co36Si72, with its lowest 54 atoms held, in a cell of 1.12 nm² by 27.5 Å, with a dipole correction. Its k-mesh is 2×2 shifted for structures and 3×3 shifted for energies, which are extrapolated from a Gaussian smearing of 0.2 eV. Each energy had a search for lower electronic states. rev-vdW-DF2's also tested for a magnet, and the other methods have spin only where it found one. Wavenumbers are with the slab held still, so by the reduced mass the stretch of a bond to one of its atoms is too low, by up to about half where that atom is much the lighter. Reactants and products are each at their lowest found, and apart, from runs that aren't among those timed here. Atoms count as bonded within 1.22 times the sum of their covalent radii plus 0.1 Å, and hollows of different stacking aren't told apart.", "search": "The learned potential PET-MAD began 18 scans and 40 guesses with the bonds half made, and refined the lowest, which it also tried at 24 other places. Another learned potential climbed from 32 copies of the lowest tops. DFT tried 3 of the lowest paths, and a lower one may exist. Moves between sites and conformers are taken to be faster than the step. One calculator jumped between all these structures, which is the likely cause of any warning on its trajectory's energy.", "known_errors": ["Against 15 barriers of small molecules on Ru, Rh, Ir and NiAl, derived from measurements (three are those of functionals that match molecular beams, one of them RPBE), the mean absolute error was 0.41 eV (46% of the mean size) in rev-vdW-DF2, 0.50 (55%) in r²SCAN+rVV10, 0.35 (39%) in optB88-vdW and 0.16 (18%) in RPBE. On average rev-vdW-DF2 put the 7 from the gas 0.56 eV (77%) too low, the 5 splittings on the surface 0.29 eV (31%) too low and the 3 recombinations 0.28 eV (22%) too high. In rev-vdW-DF2, 29 differences between them of over 0.2 eV (0.87 on average) were 58% off, and 86% had the right sign. So rev-vdW-DF2 missed our pass mark (0.2 eV and 25%, with differences under 50% off and 85% right in sign). RPBE met it. Trends between faces are barely tested. No measured case had a halogen, a precursor or a large ligand, or was on Mo or a silicide.", "A random 162 steps were searched again on PET-MAD alone, about three times as hard and from another seed. In rev-vdW-DF2 its top was over 0.1 eV lower (about 14% of a typical barrier) in 24, and that much higher in 11. Only 10 of the lower ones were converged saddles that lead to the products, and those were at most 0.5 eV lower.", "As a test of the program alone, VASP made r²SCAN+rVV10 single points on the same structures for 1099 steps of smaller fragments without spin. Its barriers differed from our DFT code's by a mean 0.004 eV (0.6% of their mean size), and by at most 0.03."], "outcome": "The top is a saddle that was converged on DFT's forces, with a negative curvature along its mode. DFT relaxations from its two sides gave the structures before and after it. Those could stop at 0.05 eV/Å, so either may be a shelf and no true minimum.", "top_above_the_reactants_eV": {"rev-vdW-DF2": 1.27, "r²SCAN+rVV10": 1.42, "optB88-vdW": 1.3, "RPBE": 1.22, "range": "0.20 eV, 15% of their mean size (0.15 eV without RPBE)"}, "reaction_energy_eV": {"rev-vdW-DF2": 0.55, "r²SCAN+rVV10": 0.55, "optB88-vdW": 0.56, "RPBE": 0.32, "range": "0.24 eV, 48% of their mean size (0.01 eV without RPBE)", "signs": "agree"}, "rates": {"about": "By transition-state theory, at kT/h over the highest in free energy of the top and the two sides, with no tunnelling, diffusion or count of equivalent paths. Where two fragments meet, a constant is per site, and is to be multiplied by both coverages. The adsorbate's atoms vibrate harmonically on a rigid slab, with imaginary modes and those under 50 cm⁻¹ raised to that, which understates the entropy of what is loosely bound.", "°C": [200, 300, 400], "forward": {"rev-vdW-DF2_zero_point_change_to_the_top_eV": -0.17, "rev-vdW-DF2_prefactor_over_the_top_at_300_°C_per_s": "1.4e+13", "log10_rate_constant_per_s": {"rev-vdW-DF2": [1.3, 3.4, 4.9], "r²SCAN+rVV10": [-0.3, 2.1, 3.8], "optB88-vdW": [1.0, 3.2, 4.7], "RPBE": [1.8, 3.9, 5.3], "range": [2.1, 1.8, 1.5], "range_without_RPBE": [1.6, 1.3, 1.1]}}, "backward": {"rev-vdW-DF2_zero_point_change_to_the_top_eV": 0.03, "rev-vdW-DF2_prefactor_over_the_top_at_300_°C_per_s": "1.7e+11", "log10_rate_constant_per_s": {"rev-vdW-DF2": [3.2, 4.5, 5.5], "r²SCAN+rVV10": [1.7, 3.3, 4.4], "optB88-vdW": [3.0, 4.4, 5.3], "RPBE": [1.3, 3.0, 4.1], "range": [1.9, 1.5, 1.4], "range_without_RPBE": [1.5, 1.2, 1.1]}}}, "in_rev-vdW-DF2": {"apart": {"CHNH*": "C to 1 Co and 1 Si; N to 1 Co and 1 Si", "CNH*": "C to 1 Co", "H*": "H to 1 Co and 1 Si"}, "along_the_path": {"before": {"eV_against_the_top_on_the_structures_mesh": -1.23, "parting_C1–H2_Å": 1.1, "bonded": "C to 1 Co; N to 1 Si"}, "top": {"eV_against_the_top_on_the_structures_mesh": 0.0, "parting_C1–H2_Å": 1.51, "bonded": "C to 1 Co and 1 Si; H to 1 Co and 1 Si; N to 1 Si"}, "after": {"eV_against_the_top_on_the_structures_mesh": -0.08, "parting_C1–H2_Å": 1.97, "bonded": "C to 1 Co and 1 Si; H to 1 Co and 1 Si; N to 1 Si"}}, "at_the_top": {"bonds_to_the_slab_Å": {"C1–Si(s)": [1.89], "C1–Co(s)": [1.91], "H2–Co(s)": [1.57], "H2–Si(s)": [1.9], "N3–Si(s)": [1.9]}, "own_bonds_Å": {"C1–N3": 1.33, "N3–H4": 1.03}, "bader_charge_e": -1.35, "bader_charges_e": {"C1": -0.26, "H2": -0.11, "N3": -1.37, "H4": 0.4}, "work_function_eV": {"clean": 5.15, "with_it": 4.69}, "d_band_centre_of_the_bonded_atoms_when_clean_eV": -1.26, "largest_move_of_a_slab_atom_Å": 0.29, "wavenumbers_cm-1": "679i 214 342 427 473 517 644 733 1188 1351 1623 3356", "structure_Å": "C1 0.00 0.00 1.07; H2 0.27 1.47 0.86; N3 1.09 -0.49 1.65; H4 1.02 -1.22 2.37; Co(s) 0.35 0.87 -0.59; Si(s) -1.65 -0.42 0.25; Si(s) 0.35 3.14 -0.04; Si(s) 2.25 -0.40 0.16"}}, "run_times": ["a search for a fragment's poses with the learned potential PET-MAD (112 atoms): 258 s on 16 vCPUs (AMD EPYC).", "a search for a step's saddles with the learned potential PET-MAD (112 atoms): 1,150 s on 16 vCPUs (AMD EPYC).", "rev-vdW-DF2 search for a saddle and its ends in our DFT code, with the learned potential PET-MAD choosing the steps (112 atoms): 1,257 s on 16 vCPUs (AMD EPYC).", "rev-vdW-DF2 relaxation of a slab in our DFT code (108 atoms): 32 s on 16 vCPUs (AMD EPYC).", "rev-vdW-DF2 single point on a slab in our DFT code, with a search for lower electronic states, 3 runs (108 to 112 atoms): 19 to 414 s each on 16 vCPUs (AMD EPYC).", "r²SCAN+rVV10 single point on a slab in our DFT code, with a search for lower electronic states, 2 runs (108 to 112 atoms): 115 to 226 s each on 16 vCPUs (AMD EPYC).", "optB88-vdW single point on a slab in our DFT code, with a search for lower electronic states, 2 runs (108 to 112 atoms): 45 to 76 s each on 16 vCPUs (AMD EPYC).", "RPBE single point on a slab in our DFT code, with a search for lower electronic states, 2 runs (108 to 112 atoms): 34 to 53 s each on 16 vCPUs (AMD EPYC).", "searches for saddles and their ends with a learned potential, and not DFT (112 atoms): 20 s on one shared H100.", "rev-vdW-DF2 force constants of an adsorbate by finite differences in our DFT code (112 atoms): 903 s on 16 vCPUs (Intel Xeon)."]}